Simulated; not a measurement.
{"fragment": "SiH", "formula": "SiH", "face": "Ru(10-11)", "about": "Part of a network of reactions for the thermal atomic layer deposition of Ru on itself. The slab was cut from the crystal at rev-vdW-DF2's lattice (a = 2.711, c = 4.276 Å), and is 6.5 Å thick, with its lowest 50% of atoms held. In rev-vdW-DF2 its surface energy is 10% above that of the lowest face that was tried, (0001). In rev-vdW-DF2's tests of this slab with Cl, CO and an adatom, a finer k-mesh than the energies' moved an energy of adsorption by up to 0.02 eV (1.0%), a wider cell (where the site was the same) by 0.008 eV (0.4%), and more held layers by 0.09 eV (4.8%), where the percentages are of those energies' mean size.", "method": "Plane-wave PAW DFT. rev-vdW-DF2 made the structures and vibrations, from starts that learned potentials proposed, and r²SCAN+rVV10, optB88-vdW and RPBE are single points on those structures. optB88-vdW is close kin to rev-vdW-DF2, so their agreement shows little, and RPBE has no dispersion, so it binds large fragments too weakly. A star marks what is adsorbed. Each fragment is alone in its cell on a clean face, where a film that grows is crowded and rough. Energies are electronic, with no zero-point energy unless they say so. The slab is Ru56, with its lowest 28 atoms held, in a cell of 0.93 nm² by 22.5 Å, with a dipole correction. Its k-mesh is 2×2 shifted for structures and 3×3 for energies, which are extrapolated from a Gaussian smearing of 0.2 eV. Each energy had a search for lower electronic states. rev-vdW-DF2's also tested for a magnet, and the other methods have spin only where it found one. Free molecules and solids were relaxed in rev-vdW-DF2 too, in cells and meshes of their own, and each method has one cutoff for them and the slab. Atoms count as bonded within 1.22 times the sum of their covalent radii plus 0.1 Å, and hollows of different stacking aren't told apart. Wavenumbers are with the slab held still, so by the reduced mass the stretch of a bond to one of its atoms is too low, by up to about half where that atom is much the lighter.", "search": "The learned potential PET-MAD relaxed 32 starts, which were made by docking it at random sites. It then tried 16 changes to the lowest. Another learned potential relaxed 48 more starts. DFT relaxed 2 of the proposed structures.", "known_errors": ["Against 9 binding energies of H, O and small molecules on Ru, Rh and Ir, derived from measurements, the mean absolute error was 0.33 eV (29% of the mean size) in rev-vdW-DF2, 0.49 (43%) in r²SCAN+rVV10, 0.33 (29%) in optB88-vdW and 0.29 (25%) in RPBE. In rev-vdW-DF2, all of them were too strong. RPBE's error is mostly that of NH₃ and two alkanes, which it binds too weakly or not at all. In rev-vdW-DF2, 7 differences between them of over 0.2 eV (0.61 on average) were 25% off, and 100% had the right sign. So rev-vdW-DF2 missed our pass mark (0.2 eV and 25%, with differences under 50% off and 85% right in sign). Trends between faces are barely tested. No measured case had a halogen, a precursor or a large ligand, or was on Mo or a compound.", "A random 75 early fragments were searched again, about three times as hard and from another seed. In rev-vdW-DF2 that found a state over 0.1 eV lower (3% of a mean formation energy) in 6 of them, by at most 0.8 eV. The larger ones among them had had about 50 to 65 starts on PET-MAD, where later ones have 112."], "first_starts_that_became_something_else_on_PET-MAD": {"H* + Si*": 17}, "formation_energy_eV": {"reaction": "SiH4(g) → SiH* + 1.5 H2(g)", "rev-vdW-DF2": -2.4, "r²SCAN+rVV10": -2.6, "optB88-vdW": -2.24, "RPBE": -1.97, "range": "0.63 eV, 27% of their mean size (0.36 eV without RPBE)", "signs": "agree"}, "in_rev-vdW-DF2": {"bonded": "Si to 4 Ru", "bonds_to_the_slab_Å": {"Si1–Ru(s)": [2.44, 2.44, 2.44, 2.45]}, "own_bonds_Å": {"Si1–H2": 1.5}, "bader_charge_e": 0.35, "bader_charges_e": {"Si1": 0.96, "H2": -0.61}, "work_function_eV": {"clean": 5.2, "with_it": 5.18}, "d_band_centre_of_the_bonded_atoms_when_clean_eV": -1.38, "largest_move_of_a_slab_atom_Å": 0.09, "wavenumbers_cm-1": "240 251 326 486 493 2076", "poses_and_their_eV_above_it_on_the_structures_mesh": [["Si to 4 Ru", 0.0], ["Si to 3 Ru", 0.69]], "structure_Å": "Si1 0.00 0.00 1.36; H2 0.09 0.00 2.86; Ru(s) 1.22 1.37 -0.25; Ru(s) 1.22 -1.36 -0.25; Ru(s) -1.51 1.42 0.05; Ru(s) -1.50 -1.41 0.05"}, "run_times": ["a search for a fragment's poses with the learned potential PET-MAD (58 atoms): 87 s on 16 vCPUs (AMD EPYC).", "relaxations with a learned potential, and not DFT (58 atoms): 6 s on one shared H100.", "rev-vdW-DF2 relaxation of a slab, 3 runs (56 to 58 atoms): 27 to 62 s each on 16 vCPUs (AMD EPYC, Intel Xeon).", "rev-vdW-DF2 single point on a slab, with a search for lower electronic states, 3 runs (56 to 58 atoms): 19 to 218 s each on 16 vCPUs (AMD EPYC).", "r²SCAN+rVV10 single point on a slab, with a search for lower electronic states, 2 runs (56 to 58 atoms): 134 s each on 16 vCPUs (AMD EPYC).", "optB88-vdW single point on a slab, with a search for lower electronic states, 2 runs (56 to 58 atoms): 45 to 64 s each on 16 vCPUs (AMD EPYC, Intel Xeon).", "RPBE single point on a slab, with a search for lower electronic states, 2 runs (56 to 58 atoms): 29 to 65 s each on 16 vCPUs (AMD EPYC, Intel Xeon).", "rev-vdW-DF2 force constants of an adsorbate by finite differences in the DFT code (58 atoms): 169 s on 16 vCPUs (Intel Xeon)."]}